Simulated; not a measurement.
{"formula": "KLi6IrO6", "space_group": "R-3m", "property": "Raman spectrum", "method": {"name": "harmonic modes at Γ, from force constants by displacements in r²SCAN", "program": "The DFT code, with our own scripts for the modes and their symmetries", "known_error": "In our tests on 11 magnets with a gap, ten of them with a U, half of 62 measured Raman lines were met within 1.2%, and nine in ten within 3.8%."}, "notes": ["Only a few kinds of bond are examined in naming a mode's motion, so it may also stretch others.", "The magnetic order has less symmetry than the atoms, and the modes are averaged over its domains, so any splitting that it causes is left out.", "Scattering by magnons is left out.", "The values leave out spin–orbit coupling.", "The remaining notes are on the crystal's structure and ground state.", "The magnetic orders were compared without spin–orbit coupling, which is strong on Ir, and can change which is lowest.", "r²SCAN can choose the wrong magnetic order, or give one to a crystal that really has none."], "caution": "The crystal's structure or ground state is in some doubt; see the notes after the results.", "values": {"lines_allowed_by_symmetry": 9, "strongest_line_cm-1": null, "strongest_line_percent_of_area": null, "strongest_line_efficiency_1e-9_per_cm_per_sr": null, "total_efficiency_1e-9_per_cm_per_sr": null, "lines": [{"frequency_cm-1": 264, "symmetry": "Eg", "kinetic_energy_and_motion": "O 95%"}, {"frequency_cm-1": 320, "symmetry": "A1g", "kinetic_energy_and_motion": "O 90%"}, {"frequency_cm-1": 378, "symmetry": "Eg", "kinetic_energy_and_motion": "O 54%, Li 46%"}, {"frequency_cm-1": 448, "symmetry": "Eg", "kinetic_energy_and_motion": "Li 67%, O 33%"}, {"frequency_cm-1": 543, "symmetry": "Eg", "kinetic_energy_and_motion": "Li 53%, O 47%; stretches Li–O"}, {"frequency_cm-1": 549, "symmetry": "A1g", "kinetic_energy_and_motion": "Li 87%; stretches Li–O"}, {"frequency_cm-1": 559, "symmetry": "Eg", "kinetic_energy_and_motion": "Li 74%, O 26%; stretches Li–O"}, {"frequency_cm-1": 624, "symmetry": "Eg", "kinetic_energy_and_motion": "Li 55%, O 45%; stretches Li–O"}, {"frequency_cm-1": 672, "symmetry": "A1g", "kinetic_energy_and_motion": "O 97%; stretches Ir–O"}], "optical_modes_by_where_symmetry_allows_them": {"Raman": "3A1g + 6Eg", "infrared": "5A2u + 7Eu", "neither Raman nor infrared": "2A1u + 3A2g"}}, "structure": {"cell": {"a": 8.161, "c": 7.107}, "sites": [["K", "3a", 0, 0, 0], ["Li", "18g", 0.3393, 0, 0.5], ["Ir", "3b", 0, 0, 0.5], ["O", "18h", 0.1177, 0.8823, 0.6565]], "relaxed_in": "r²SCAN", "starting_structure": "a calculated one from the Materials Project"}, "ground_state": {"method": "r²SCAN", "program": "dft", "energy_above_hull_meV_per_atom": 0, "magnetic_order": "antiferromagnetic"}, "notes_on_the_results": {"notes": ["The lines' areas aren't calculated. The DFT code gives a magnet's only in a GGA, and in PBEsol without a U this one has no gap, or almost none.", "A separate calculation of its harmonic spectrum, by frozen waves, found no imaginary mode at its own wavevectors.", "The remaining notes are on the crystal's structure and ground state.", "A distortion to a lower symmetry strains the crystal by up to 1.4% and shifts atoms by up to 0.03 Å, which is averaged out in the structure that is given.", "Without a U, the gap in r²SCAN of a compound with moments on an open d shell can be several times too narrow.", "By the formula's charges, its Ir has four 5d electrons, and in an octahedron spin–orbit coupling usually leaves such an ion with no moment (J = 0). So the real crystal may well have no moments on Ir, and no order of them. In our tests K₂OsBr₆ and Ba₂YIrO₆ kept their moments even with the coupling, though both are really non-magnetic (Warzanowski et al., doi:10.1103/PhysRevB.108.125120, 2023; and Hammerath et al., arXiv:1707.06027, 2017)."]}, "run_times": {"this_property": ["r²SCAN finite-difference Γ-point phonons with their ground state (28 atoms, 144 k-points, spin-polarised): 11 min on 16 vCPUs (AMD EPYC).", "PBEsol single point (28 atoms, 40 k-points, spin-polarised): 17 s on 4 vCPUs (Intel Xeon).", "Together these used 2.9 vCPU-hours."]}}